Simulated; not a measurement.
{"formula": "Sc2CoIr5B2", "space_group": "P4/mbm", "property": "orbital make-up of the electronic states", "method": {"name": "r²SCAN, with Löwdin's projections of the states", "program": "our DFT code", "known_error": "In our tests on 61 crystals, our DFT code and VASP agreed within 0.05 eV on a centre and 1 point on a share nine times in ten, but another choice of orbitals often changes a share by 10 to 60% of itself, and typically moves a centre by 0.1 eV, or by 0.3 for an early metal's d and 0.7 for a metal's p."}, "notes": ["Our DFT code projects the states on free atoms' orbitals, made orthogonal by Löwdin's method, and our own script averages over energy, so counts and shares are approximate.", "A shell's centre is the mean energy of the middle 80% of its filled states, over all its element's atoms, and its marks are the means around their 10% and 90% points. Its count includes its share of the bonds, so a formally empty shell has one too.", "Energies are from the Fermi level, and states are counted down to −12 eV, or −17 for Sc 3d and B 2p. A shell may have gaps between its marks, so its centre is a mean and needn't be a level. Weight in a distant band can pull a mark far out, and the centre too.", "Densities of states are of both spins, and are converged to about 5%, except beside narrow peaks and in dips. Those at the Fermi level are averaged over about 0.1 eV, so beside a steep edge they take in its tail.", "The rest of the states lies in shells that aren't named, such as most elements' outer s, or in no orbital, as between the atoms. Most metals' empty p shells aren't projected on, so their neighbours' counts and shares take in part of that weight.", "The d shell of Sc is wide enough to take in part of the neighbours' states, so its weight in the filled states and at the Fermi level can be too high.", "These states are calculated without spin–orbit coupling, which would split Ir 5d.", "The remaining notes are on the crystal's structure and ground state.", "r²SCAN puts the magnetic metals Cr, Fe and Co too low in energy beside many of their compounds, so one that has been made can seem unstable, most of all where that element is among its competing phases.", "r²SCAN can give a metal moments that are too large, or that the real one lacks, and can choose the wrong order."], "values": {"filled_shells": {"Sc 3d": {"electrons_per_atom": 1.8, "centre_eV": -3.16, "lower_mark_eV": -6.5, "upper_mark_eV": -0.7}, "Co 3d": {"electrons_per_atom": 7.5, "centre_eV": -3.13, "lower_mark_eV": -5.2, "upper_mark_eV": -0.6}, "Ir 5d": {"electrons_per_atom": 7.9, "centre_eV": -3.66, "lower_mark_eV": -6.4, "upper_mark_eV": -1.4}, "B 2p": {"electrons_per_atom": 2.6, "centre_eV": -5.39, "lower_mark_eV": -7.8, "upper_mark_eV": -1.7}}, "states_at_the_fermi_level_per_eV_per_atom": 0.26, "mean_states_per_eV_per_atom_in_ranges_from_the_fermi_level": {"−1.5 to 0 eV": 0.53, "−0.3 to 0 eV": 0.34, "0 to 0.3 eV": 0.28, "0 to 1.5 eV": 0.53}, "shares_at_the_fermi_level_percent": {"Ir 5d": 48, "Co 3d": 18, "Sc 3d": 15, "B 2p": 6, "the rest": 13}, "states_at_the_fermi_level_per_eV_per_atom_of_its_element": {"Sc 3d": 0.19, "Co 3d": 0.47, "Ir 5d": 0.25, "B 2p": 0.078}}, "structure": {"cell": {"a": 9.39, "c": 2.994}, "sites": [["Sc", "4g", 0.1767, 0.6767, 0], ["Co", "2a", 0, 0, 0], ["Ir", "2c", 0, 0.5, 0.5], ["Ir", "8j", 0.0696, 0.2163, 0.5], ["B", "4g", 0.374, 0.874, 0]], "relaxed_in": "r²SCAN", "starting_structure": "a calculated one from the Materials Project"}, "ground_state": {"method": "r²SCAN", "program": "our DFT code", "energy_above_hull_meV_per_atom": 17, "magnetic_order": "ferrimagnetic"}, "notes_on_the_results": {"notes": ["Within 1.5 eV of the Fermi level the density of states, per eV and atom and averaged over about 0.1 eV, is highest (0.89) at the lower end of that range. Within 1.5 eV of the Fermi level it is lowest (0.26) at the Fermi level.", "The remaining notes are on the crystal's structure and ground state.", "Spin–orbit coupling takes the ground state's density of states at the Fermi level from 0.26 to 0.40 per eV per atom."]}, "run_times": {"this_property": ["Our DFT code, r²SCAN single point with density of states (40 atoms, 96 k-points, 539-point k-mesh for the density of states, spin-polarised): 3.6 min on 16 vCPUs (AMD EPYC)."]}}